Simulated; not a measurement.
{"formula": "Ti3RhAl2C", "space_group": "Fd-3m", "property": "optical response and colour of a metal", "method": {"name": "r²SCAN", "program": "dft", "known_error": "In our tests on 21 metals, its reflectance near 633 nm missed the measured one by 4 percentage points in the median, but by 19 to 28 in copper, TiN and AuAl₂, and in an earlier test by 38 in VN."}, "notes": ["The spectrum is that of independent particles, without local fields or spin–orbit coupling. The free electrons' damping isn't calculated, but taken as 0.1 eV. The transitions between bands are smeared by 0.1 eV, and their lifetimes, which would smooth peaks and dips, are left out.", "A reflectance is a flat surface's at normal incidence, and the colour is that of its mirror reflection in daylight. They and ε are means over polarisations. The film is free-standing and has that mean ε, and the sunlight is AM1.5G. The sphere is far smaller than the wavelength, and a value for a range is a mean over photon energy. The dip is the lowest clear local minimum from 390 to 750 nm, and its place is only rough.", "The lowest plasmon is taken as the first energy at which ε₁ rises through zero with an ε₂ under 2, or under 5 if that zero is sharp. The strongest peak of energy loss can lie far higher. Over 8 eV ε₁ often grazes zero, so the plasmon can be many eV wide, and another zero could have counted. Its energy hasn't been tested against measurement."], "values": {"unscreened_plasma_energy_of_free_electrons_eV": 1.63, "lowest_plasmon_eV": 18.48, "interband_onset_eV": null, "reflectance_percent": {"450 nm": 47, "550 nm": 49, "633 nm": 50, "650 nm": 51}, "permittivity_at_633_nm": {"ε1": 0.4, "ε2": 17}, "dip_in_reflectance": {"wavelength_nm": 490, "reflectance_percent": 45}, "interband_ε2": {"0.5 eV": 112, "0.75 eV": 53, "1 eV": 35, "1.25 eV": 27, "1.5 eV": 20, "2 eV": 16, "3 eV": 14, "5 eV": 8.6}, "colour_CIELAB": {"L*": 75, "a*": 1, "b*": 2, "C*": 2}, "sunlight_absorbed_by_an_opaque_piece_percent": 45, "daylight_through_a_10_nm_film_percent": 28, "absorption_of_a_small_sphere_in_water_um2_per_um3": {"400 to 700 nm": 16, "700 to 1350 nm": 6.0}, "mean_interband_ε2_from_800_to_2500_nm": 42}, "structure": {"origin_choice": 2, "cell": {"a": 11.559}, "sites": [["Ti", "48f", 0.4391, 0.125, 0.125], ["Rh", "16c", 0, 0, 0], ["Al", "32e", 0.2095, 0.2095, 0.2095], ["C", "16d", 0.5, 0.5, 0.5]], "relaxed_in": "r²SCAN", "starting_structure": "a guess, made by putting other elements into another crystal's structure, and relaxing or resizing it with learned potentials"}, "ground_state": {"method": "r²SCAN", "program": "dft", "energy_above_hull_meV_per_atom": 0, "magnetic_order": "none"}, "notes_on_the_results": {"notes": ["The mean ε₁ first rises through zero at 1.55 eV, but with an ε₂ of 20 that is too damped to count as a plasmon. The lowest zero that is sharp, or has little loss, is the plasmon at 18.48 eV.", "The mean ε₂ of the transitions between bands is already over 1 at 0.3 eV, the lowest energy that is looked at, so no onset is given. A clear window, in which it stays under 1 just above the plasmon, is looked for only where the plasmon lies under 5 eV.", "The absorption of a small sphere of it in water has no strong, clear peak between 0.5 and 5 eV, but rises to 49 μm² per μm³ by 5 eV. The sphere's plasmon needs ε₁ near −3.5 and a small ε₂."]}, "run_times": {"this_property": ["r²SCAN single point with independent-particle optics (28 atoms, 6×6×6 k-mesh, 328 bands, k·p interpolation between the k-points): 2.0 min on 4 vCPUs (AMD EPYC)."]}}